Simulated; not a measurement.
{"formula": "PuPtH6", "space_group": "R-3m", "property": "optical response and colour of a metal", "method": {"name": "r²SCAN", "program": "dft", "known_error": "In our tests on 21 metals, its reflectance near 633 nm missed the measured one by 4 percentage points in the median, but by 19 to 28 in copper, TiN and AuAl₂, and in an earlier test by 38 in VN."}, "notes": ["The spectrum is that of independent particles, without local fields or spin–orbit coupling. The free electrons' damping isn't calculated, but taken as 0.1 eV. The transitions between bands are smeared by 0.1 eV, and their lifetimes, which would smooth peaks and dips, are left out.", "A reflectance is a flat surface's at normal incidence, and the colour is that of its mirror reflection in daylight. They and ε are means over polarisations. The film is free-standing and has that mean ε, and the sunlight is AM1.5G. The sphere is far smaller than the wavelength, and a value for a range is a mean over photon energy. The dip is the lowest clear local minimum from 390 to 750 nm, and its place is only rough.", "The lowest plasmon is taken as the first energy at which ε₁ rises through zero with an ε₂ under 2, or under 5 if that zero is sharp. The strongest peak of energy loss can lie far higher. Over 8 eV ε₁ often grazes zero, so the plasmon can be many eV wide, and another zero could have counted. Its energy hasn't been tested against measurement.", "The remaining notes are on the crystal's structure and ground state.", "A partly filled 5f shell has several states in r²SCAN, and a calculation can end in one that is up to 0.1 eV per atom above the lowest, with another gap and another ranking of the magnetic orders. In our tests, r²SCAN's volumes for metals with moments on plutonium ran from 6% too small to 10% too large.", "The ground state's moments on plutonium are the spins alone, without the orbital moments that spin–orbit coupling brings. The real moments on plutonium, and their order, may be quite different, and in many such metals they vanish.", "DFT can miss strong correlation in the 5f bands of plutonium, so the real states at the Fermi level may be quite different.", "r²SCAN can give a metal moments that are too large, or that the real one lacks, and can choose the wrong order."], "caution": "Some of these results are doubtful; see the notes after them.", "values": {"unscreened_plasma_energy_of_free_electrons_eV": 1.56, "polarisation_of_plasmon_and_onset": "across c", "lowest_plasmon_eV": 14.19, "interband_onset_eV": null, "reflectance_percent": {"450 nm": 14, "550 nm": 12, "633 nm": 15, "650 nm": 15}, "permittivity_at_633_nm": {"ε1": 2.1, "ε2": 2.7}, "dip_in_reflectance": {"wavelength_nm": 510, "reflectance_percent": 11}, "interband_ε2": {"0.5 eV": 26, "0.75 eV": 23, "1 eV": 13, "1.25 eV": 8.7, "1.5 eV": 4.8, "2 eV": 2.7, "3 eV": 1.6, "5 eV": 5.4}, "colour_CIELAB": {"L*": 43, "a*": 7, "b*": -1, "C*": 7}, "sunlight_absorbed_by_an_opaque_piece_percent": 70, "daylight_through_a_10_nm_film_percent": 78, "width_of_hyperbolic_range_eV": null, "absorption_of_a_small_sphere_in_water_um2_per_um3": {"400 to 700 nm": 11, "700 to 1350 nm": 18}, "mean_interband_ε2_from_800_to_2500_nm": 15}, "structure": {"cell": {"a": 4.612, "c": 12.225}, "sites": [["Pu", "3a", 0, 0, 0], ["Pt", "3b", 0, 0, 0.5], ["H", "18h", 0.1621, 0.8379, 0.2428]], "relaxed_in": "r²SCAN", "starting_structure": "a calculated one from the Alexandria database"}, "ground_state": {"method": "r²SCAN", "program": "dft", "energy_above_hull_meV_per_atom": 0, "magnetic_order": "antiferromagnetic"}, "notes_on_the_results": {"notes": ["The free electrons' plasma energy is 1.56 eV (1.6 across c and 1.4 along c). The plasmon is given for light polarised across c, where the crystal conducts best. That polarisation's ε₁ first rises through zero at 0.27 eV, but with an ε₂ of 41 that is too damped to count as a plasmon. The lowest zero that is sharp, or has little loss, is the plasmon at 14.19 eV.", "For light polarised across c, the ε₂ of the transitions between bands is already over 1 at 0.3 eV, the lowest energy that is looked at, so no onset is given. A clear window, in which it stays under 1 just above the plasmon, is looked for only where the plasmon lies under 5 eV.", "At 633 nm, depending on the polarisation, it reflects 17% across c and 11% along c, a contrast of 7 points by the unrounded values.", "Between 0.5 and 5 eV, a small sphere of it in water absorbs with its most prominent peak at 1.53 eV, where its cross-section for each volume is 28 μm² per μm³ and ε is −1.5 + 4.2i for the polarisation that absorbs most. The sphere's plasmon needs ε₁ near −3.5 and a small ε₂.", "From 0.48 eV to 0.85 eV, ε₁ is negative for one polarisation and positive for another, and that is the widest of several such stretches. But to count as hyperbolic it has to be larger in size than ε₂ in both, and no such range is 0.05 eV wide. Within that stretch it comes nearest at 0.70 eV, where ε is 0.21 + 25i across c and −0.09 + 26i along c.", "These are the figures of the magnetic order that is given, and can change much with that order. The plasma energy and colour can be far off if the moments are false. Correlation, which makes the electrons of a narrow f band heavier, is left out, so the real plasma energies are probably lower. Its magnetic order, with its orbitals, has less symmetry than the structure, and so adds to any difference between polarisations. Domains, or warmth, would average that part out. r²SCAN misplaces the f levels of Pu, so the transitions from or to them are unreliable.", "The order of its spins splits polarisations that the structure makes alike, so its contrast between polarisations and any hyperbolic range may owe something to that order, and aren't given as values.", "The remaining notes are on the crystal's structure and ground state.", "Spin–orbit coupling takes the ground state's density of states at the Fermi level from 0.24 to 0.46 per eV per atom."]}, "run_times": {"this_property": ["r²SCAN single point with independent-particle optics (16 atoms, 800 k-points, 87 empty bands, k·p interpolation between the k-points, spin-polarised): 63 min on 16 vCPUs (Intel Xeon)."]}}